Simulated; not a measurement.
{"formula": "C14H18MgO6", "space_group": "P2_1/c", "property": "orbital make-up of the electronic states", "method": {"name": "r²SCAN+rVV10, with Löwdin's projections of the states", "program": "our DFT code", "known_error": "In our tests on 61 crystals, our DFT code and VASP agreed within 0.05 eV on a centre and 1 point on a share nine times in ten, but another choice of orbitals often changes a share by 10 to 60% of itself, and typically moves a centre by 0.1 eV, or by 0.3 for an early metal's d and 0.7 for a metal's p."}, "notes": ["Our DFT code projects the states on free atoms' orbitals, made orthogonal by Löwdin's method, and our own script averages over energy, so counts and shares are approximate.", "A shell's centre is the mean energy of the middle 80% of its filled states, over all its element's atoms, and its marks are the means around their 10% and 90% points. Its count includes its share of the bonds, so a formally empty shell has one too.", "What a shell has below the lowest energy that is counted, as in the 2s bands of N, O and F, is left out, so its count can be short.", "Energies are from the valence-band top, and states are counted down to −12 eV. A shell may have gaps between its marks, so its centre is a mean and needn't be a level. Weight in a distant band can pull a mark far out, and the centre too.", "The shares of the highest filled and the lowest empty state are means over any states that are degenerate with them. Those within 0.3 eV can differ, since a flatter band nearby can outweigh that state.", "The rest of the states lies in shells that aren't named, such as most elements' outer s, or in no orbital, as between the atoms. Most metals' empty p shells aren't projected on, so their neighbours' counts and shares take in part of that weight.", "The remaining notes are on the crystal's structure and ground state.", "The gap in r²SCAN+rVV10 is typically 20 to 30% too narrow, by our tests."], "caution": "The crystal's structure or ground state is in some doubt; see the notes after the results.", "structure": {"cell": {"a": 7.63, "b": 12.396, "c": 7.253, "beta": 101.64}, "sites": [["Mg", "2a", 0, 0, 0], ["H", "4e", 0.1284, 0.3018, 1.1271], ["H", "4e", 0.3002, 0.12, 0.5553], ["H", "4e", 0.2502, 0.2535, 0.469], ["H", "4e", 0.3098, 0.5938, 0.8124], ["H", "4e", 0.4147, 0.657, 0.6473], ["H", "4e", 0.4518, -0.02, 0.6639], ["H", "4e", 0.4701, 0.6613, 0.1657], ["H", "4e", 0.4173, 0.7209, 0.866], ["H", "4e", 0.4605, 0.0842, 0.1238], ["C", "4e", 0.0659, 0.1315, 0.3457], ["C", "4e", 0.1191, 0.6677, 0.2005], ["C", "4e", 0.1579, 0.7213, 0.6709], ["C", "4e", 0.1936, 0.1785, 0.511], ["C", "4e", 0.2532, 0.5903, 0.2855], ["C", "4e", 0.337, 0.6722, 0.7561], ["C", "4e", 0.4396, 0.5926, 0.2459], ["O", "4e", 0.0393, 0.6572, 0.5922], ["O", "4e", 0.1248, 0.0582, 0.2572], ["O", "4e", 0.2199, 0.5112, 0.3801]], "relaxed_in": "r²SCAN+rVV10", "starting_structure": "a measured one from the Crystallography Open Database"}, "values": {"filled_shells": {"H 1s": {"electrons_per_atom": 0.6, "centre_eV": -4.87, "lower_mark_eV": -7.9, "upper_mark_eV": -3.2}, "C 2p": {"electrons_per_atom": 2.7, "centre_eV": -5.02, "lower_mark_eV": -8.2, "upper_mark_eV": -1.6}, "O 2p": {"electrons_per_atom": 4.7, "centre_eV": -3.57, "lower_mark_eV": -7.3, "upper_mark_eV": -0.5}}, "shares_within_0.3_eV_of_the_valence_band_top_percent": {"C 2p": 51, "O 2p": 45, "H 1s": 2, "the rest": 2}, "shares_within_0.3_eV_of_the_conduction_band_bottom_percent": {"C 2p": 59, "O 2p": 28, "H 1s": 9, "the rest": 5}, "shares_of_the_highest_filled_state_percent": {"C 2p": 51, "O 2p": 45, "H 1s": 2, "the rest": 2}, "shares_of_the_lowest_empty_state_percent": {"C 2p": 59, "O 2p": 26, "H 1s": 9, "the rest": 5}}, "ground_state": {"method": "r²SCAN+rVV10", "program": "our DFT code", "energy_above_hull_meV_per_atom": 167, "magnetic_order": "none"}, "notes_on_the_results": {"notes": ["The remaining notes are on the crystal's structure and ground state.", "The crystal's relaxation moved far from the starting structure.", "Its volume ends 14% smaller and its cell's c ends 13% shorter than in the measured structure from which it began. The calculation leaves out thermal and zero-point expansion."]}, "run_times": {"this_property": ["Our DFT code, r²SCAN+rVV10 single point with density of states (78 atoms, 48 k-points, 320-point k-mesh for the density of states): 2.7 min on 16 vCPUs (AMD EPYC)."]}}